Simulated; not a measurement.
{"formula": "KLiMg2Br6", "space_group": "C2/c", "property": "spin–orbit splittings at the band edges", "method": {"name": "r²SCAN with spin–orbit coupling", "program": "dft", "known_error": "In our tests on 11 semiconductors with no atom heavier than tellurium, r²SCAN's split-off energies were typically 5% under the measured ones (in Carrier and Wei, arXiv:cond-mat/0403409), while its gaps are usually too narrow, and its spin splittings have had only one test against measurement (Sakano et al., arXiv:1205.3005)."}, "notes": ["The bands, and so the gap, were made self-consistent with spin–orbit coupling, with no atom moved.", "The crystal has an inversion, which with time reversal keeps every level twofold, so no band's spins are split.", "The remaining notes are on the crystal's structure and ground state.", "The gap of a halide in r²SCAN+rVV10 is typically 25 to 35% too narrow, by our tests."], "values": {"r²SCAN_gap_without_the_coupling_eV": 4.76, "r²SCAN_gap_with_the_coupling_eV": 4.71, "valence_top_at": "Γ", "conduction_bottom_at": "Γ", "valence_spin_splitting_meV": 0, "valence_spin_splitting_coefficient_α_eV_Å": 0, "conduction_spin_splitting_meV": 0, "conduction_spin_splitting_coefficient_α_eV_Å": 0}, "structure": {"cell": {"a": 14.064, "b": 12.503, "c": 7.814, "beta": 111.47}, "sites": [["K", "4e", 0, 0.148, 0.25], ["Li", "4e", 0, 0.8122, 0.25], ["Mg", "8f", 0.1894, 0.4299, 0.2033], ["Br", "8f", 0.127, 0.2603, 0.0402], ["Br", "8f", 0.1207, 0.0622, 0.6628], ["Br", "8f", 0.1285, 0.4182, 0.4742]], "relaxed_in": "r²SCAN+rVV10", "starting_structure": "a calculated one from the Alexandria database"}, "ground_state": {"method": "r²SCAN+rVV10", "program": "dft", "energy_above_hull_meV_per_atom": 94, "magnetic_order": "none"}, "notes_on_the_results": {"notes": ["Without the coupling, neither edge is a threefold level that lies clear of the other bands, so no split-off energy is given."]}, "run_times": {"this_property": ["r²SCAN single point (20 atoms, 18 k-points): 15 s on 4 vCPUs (Intel Xeon).", "r²SCAN single point (20 atoms, 75 k-points): 10 s on 16 vCPUs (Intel Xeon).", "r²SCAN single point with band energies, 2 runs (20 atoms, 18 k-points): 10 s (bands at 19 k-points) and 26 s (bands at 58 k-points) on 16 vCPUs (Intel Xeon).", "r²SCAN+SOC single point with band energies (20 atoms, 18 k-points, with a search for the band edges over many further k-points): 45 s on 16 vCPUs (Intel Xeon).", "Together these used 25 vCPU-minutes."]}}